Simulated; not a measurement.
{"subject": "Diffusion of one Si adatom on α-quartz SiO₂(0001) with 9.7 geminal silanols per nm²", "series": ["Adatoms on α-quartz SiO₂(0001) with 9.7 geminal silanols per nm², in which the adatom changes"], "substrate": "The cell has H₂₈O₈₄Si₃₅ and one adatom, in 12.88 × 12.88 Å at 120°, and is 24.8 Å high. The slab was cut from the bulk crystal, with five planes of Si. Its lowest layers are held at the bulk's places, and their cut bonds are capped with OH. Its top was annealed with the learned potential PET-MAD-S 1.6, and r²SCAN+rVV10 then chose among several forms. Its lattice constants are r²SCAN+rVV10's. The clean slab was relaxed in each semilocal method, also from one random shake, which found nothing lower by over 0.02 eV.", "method": {"r²SCAN+rVV10": "Plane-wave PAW in the DFT code, with a cutoff of 570 eV (the middle of a smooth one), 2 × 2 k-points centred on Γ, Gaussian smearing of 0.01 eV extrapolated to zero, and a dipole correction. Spin is collinear, with a free moment. Each site and saddle is converged to 0.03 eV/Å on DFT's own forces, and each saddle's DFT curvature along its path is negative or nearly zero, unless a doubt says otherwise. Forces had an SCF tolerance of 1e-6 eV an atom, which is looser than the default. Each energy had the default, and the program's search for lower electronic states.", "rev-vdW-DF2": "Converged in the same way in the same cell, with a cutoff of 510 eV. Its points began at r²SCAN+rVV10's, and it had no search of its own for other sites or paths.", "PBEsol": "Converged in the same way in the same cell, with a cutoff of 510 eV. Its points began at r²SCAN+rVV10's, and it had no search of its own for other sites or paths.", "HSE06+D3(BJ)": "Single points on r²SCAN+rVV10's structures, at 510 eV, with the search for lower electronic states. D3 has its published weights, under which its coefficients can jump along a path, so the barriers are HSE06's without it. Only each route's highest saddle was repeated.", "search": "The learned potential PET-MAD-S v1.6.0 and then PET-OMat-S v1.0.0, corrected to this case's 333 r²SCAN+rVV10 points, proposed the structures. From 14 unlike places it found 2 sites and traced 3 paths between sites. Exchange with the surface's atoms isn't covered. Every energy here is DFT's, but which sites a saddle joins, and the stability of each point in other directions, rest on that corrected potential. Two uncorrected potentials also relaxed starts on and between the surface's caps. DFT tried 4 proposals of theirs, which gave no site under the lowest until then. Further rounds let routes stop at minima beneath the surface that lie above the lowest site, but DFT converged no lower route, so the sites and routes are the earlier rounds'.", "left_out": "The energies have no zero-point or thermal part, and no spin–orbit coupling. The cell is neutral, and the surface has no defects but those named."}, "known_errors": ["Against 87 measured barriers on flat faces, mostly of metals, r²SCAN+rVV10's median error is 26% (0.08 eV), more often too high than too low, which misses our mark of 20%. Between cases that share an adatom or a substrate and differ by over 0.1 eV, it has the right order in 169 of 186 pairs, with a mean error of 47% of the mean difference. The measurements have errors too, and those of different laboratories sometimes differ severalfold. Only 9 of them aren't on metals (Ge(001), Si(001), TiO2(110), graphene), and there the median error is 31% (0.09 eV), or 26% in PBEsol.", "Against 26 measured adsorption energies of metal atoms, nearly all on metals, r²SCAN+rVV10's median error is 26% (0.53 eV; always guessing the measured median gives 15%), and it binds too strongly in 21. That misses our mark of 10%.", "A harder search from other starts, begun on another potential, was made for 19 random cases of this sort (4 slower ones, on the less symmetric faces above all, had not ended, and may do worse). It changed 1 of 18 barriers by over 0.03 eV (+0.12 eV), and 3 more had a value in only one of the searches. Rearranged structures are only met by chance, and it met one over 0.1 eV below the usual search's lowest in 4 of those cases. In one its lowest site was 0.1 eV (3%) lower.", "Thicker or wider slabs of this sort weren't tried with an adatom."], "meanings": "An adsorption energy is from the clean slab and the free atom, and is negative where the atom binds. A barrier for hopping is the highest saddle on the lowest route that was found from the adatom's lowest site to a copy of it, less that site's energy. A structure counts as rearranged, and not as a site, if an atom of the slab has left its place, or if the adatom lies over 2 Å below where it would touch the slab from above (by covalent radii). The capping O isn't counted in that height, so a site may lie between the caps or under them. At a site no such O has come off the slab. Hydrogen isn't counted in that height, and at a site the hydrogens may have turned, and one may have left its atom, by up to 4.2 Å.", "doubts": ["Some of these results are doubtful; see the notes after them."], "energies_eV": {"barrier for hopping, in the easiest direction": {"r²SCAN+rVV10": 0.596, "rev-vdW-DF2": 0.56, "PBEsol": 0.768, "HSE06": 0.553}, "adsorption energy at the search's lowest site, which is only metastable": {"r²SCAN+rVV10": -0.883, "rev-vdW-DF2": -0.846, "PBEsol": -1.048, "HSE06+D3(BJ)": -0.916}, "adsorption energy in a structure with a surface bond to H opened": {"r²SCAN+rVV10": -3.617, "rev-vdW-DF2": -3.576, "PBEsol": -3.605}, "adsorption energy in the rearranged structure": {"r²SCAN+rVV10": -5.934}}, "not_found": ["r²SCAN+rVV10 has no barrier for hopping in any other direction, as it didn't converge on a saddle at the top of the path."], "agreement_between_methods": ["The barrier for hopping spans 0.215 eV among these 4 methods, or 35% of their mean size.", "The adsorption energy spans 0.202 eV among these 4 methods, or 22% of their mean size.", "The adsorption energy in a structure with a surface bond to H opened spans 0.041 eV among these 3 methods, or 1% of their mean size.", "They agree on the sign of each energy that more than one of them gives."], "routes_in_r²SCAN+rVV10": {"barrier for hopping, in the easiest direction": "On the corrected potential the route has 2 moves, of 3.1 and 2.6 Å, and advances by (-0.9, 4.8) Å."}, "sites_and_saddles_in_r²SCAN+rVV10": {"lowest site": {"nearest_neighbours_A": "1 O at 1.98", "height_over_the_clean_slab's_outermost_atom_A": 1.64, "most_displaced_atom_of_the_slab_but_any_H_that_keeps_its_bond": "O, by 0.48 Å", "adatom's_Bader_charge_e": 0.16, "adatom's_Hirshfeld_moment_muB": 1.57, "cell's_moment_muB": 2.0, "highest_filled_and_lowest_empty_level_at_the_sampled_k_points_from_the_vacuum_eV": {"r²SCAN+rVV10": [-4.54, -2.48], "HSE06+D3(BJ)": [-4.81, -2.27]}, "atoms_around_the_adatom_A": "Si 0.00 0.00 0.00; O -0.90 -0.19 -1.75; H 1.99 0.26 -1.03; H -1.16 -1.16 -1.89; Si -1.34 1.13 -2.65; O 2.79 0.52 -1.56; O -1.31 -2.71 -1.78; O -2.25 2.12 -1.73; O 0.01 1.88 -3.11; H 2.97 2.16 -1.69; H -3.20 1.89 -1.67; H -2.25 -2.97 -1.74"}, "saddle of the hop in the easiest direction": {"energy_over_the_lowest_site_eV": 0.596, "nearest_neighbours_A": "1 O at 2.93, 1 O at 2.95, 1 H at 2.99, 1 Si at 3.40", "height_over_the_clean_slab's_outermost_atom_A": 2.22, "most_displaced_atom_of_the_slab_but_any_H_that_keeps_its_bond": "O, by 0.15 Å", "adatom's_Bader_charge_e": 0.02, "adatom's_Hirshfeld_moment_muB": 1.81, "cell's_moment_muB": 2.0, "highest_filled_and_lowest_empty_level_at_the_sampled_k_points_from_the_vacuum_eV": {"r²SCAN+rVV10": [-4.66, -3.54], "HSE06+D3(BJ)": [-4.96, -3.22]}, "adatom's_rough_share_of_the_motion_along_the_path": 0.63, "atoms_around_the_adatom_A": "Si 0.00 0.00 0.00; O -0.27 -1.54 -2.48; O -1.83 0.62 -2.22; H 1.99 -1.13 -1.93; Si -0.93 -0.28 -3.25; H -0.67 -2.43 -2.33; H -2.79 0.42 -2.19; H -1.49 2.41 -2.29; O 2.91 -0.92 -2.16; O 0.34 0.59 -3.73; H 3.17 0.81 -2.27"}, "other site 1": {"energy_over_the_lowest_site_eV": 0.056, "nearest_neighbours_A": "1 O at 1.98", "height_over_the_clean_slab's_outermost_atom_A": 1.85, "most_displaced_atom_of_the_slab_but_any_H_that_keeps_its_bond": "O, by 0.44 Å", "adatom's_Bader_charge_e": 0.14, "adatom's_Hirshfeld_moment_muB": 1.6, "cell's_moment_muB": 2.0, "highest_filled_and_lowest_empty_level_at_the_sampled_k_points_from_the_vacuum_eV": {"r²SCAN+rVV10": [-4.55, -2.42]}, "atoms_around_the_adatom_A": "Si 0.00 0.00 0.00; O -0.37 -0.75 -1.79; H 0.26 1.84 -1.35; H -1.34 -0.82 -2.00; O 0.61 2.33 -2.14; Si 0.73 -1.37 -2.89; O 1.53 -2.61 -2.24; O 1.89 -0.35 -3.31; O -3.06 -0.94 -2.20; H 2.53 2.66 -1.85; H 1.12 -3.46 -1.97"}, "rearranged structure": {"energy_over_the_lowest_site_eV": -5.051, "nearest_neighbours_A": "1 H at 1.47, 1 H at 1.48, 1 O at 1.64, 1 O at 1.66", "height_over_the_clean_slab's_outermost_atom_A": 0.75, "most_displaced_atom_of_the_slab_but_any_H_that_keeps_its_bond": "H, by 3.74 Å, with its neighbours 1 Si at 1.47 Å", "adatom's_Bader_charge_e": 3.09, "adatom's_Hirshfeld_moment_muB": 0.0, "highest_filled_and_lowest_empty_level_at_the_sampled_k_points_from_the_vacuum_eV": {"r²SCAN+rVV10": [-8.17, -1.82]}, "atoms_around_the_adatom_A": "Si 0.00 0.00 0.00; H 0.11 -1.37 0.53; H -0.15 1.03 1.04; O -1.30 0.06 -1.00; O 1.41 0.38 -0.77; Si -2.06 1.28 -1.75; Si 2.45 -0.40 -1.77; H 1.82 2.33 -0.89; O -0.86 2.23 -2.26; O 0.03 -2.59 -2.22; O 1.60 -0.75 -3.11; O -2.07 -3.00 -0.56; O 3.20 -1.63 -1.04; O -3.01 2.14 -0.74; H 2.81 -2.52 -0.88; Si 0.50 -1.83 -3.57; O 2.28 3.16 -1.10; Si -1.15 -3.60 -1.74"}, "structure with a surface bond to H opened": {"found": "Apart from the search, by a relaxation that began with the atom inside such a bond. Here one O–H bond has gone from 0.98 to 2.39 Å, with that H 1.54 Å from the adatom. Any other method relaxed this structure.", "nearest_neighbours_A": "1 H at 1.54, 1 O at 1.73, 1 O at 1.97", "height_over_the_clean_slab's_outermost_atom_A": 1.05, "most_displaced_atom_of_the_slab_but_any_H_that_keeps_its_bond": "H, by 2.00 Å, with its neighbours 1 Si at 1.54 Å", "adatom's_Hirshfeld_moment_muB": 0.0, "atoms_around_the_adatom_A": "Si 0.00 0.00 0.00; H 1.43 -0.53 0.16; O 0.41 1.03 -1.33; O -0.34 -1.60 -1.10; H -1.30 -1.79 -1.19; H 2.55 1.43 -1.01; Si -0.21 2.33 -2.04; Si 0.71 -2.47 -2.08; O 1.94 -1.54 -2.55; O -1.11 3.27 -1.05; O -2.64 0.08 -2.55; H -2.05 3.04 -0.97; O -3.07 -2.10 -1.39; O 3.49 1.65 -1.04; O -1.12 2.01 -3.36; O 1.41 -3.69 -1.31"}}, "clean_surface": {"band_edges_on_a_Γ_centred_3x3_mesh_from_the_vacuum_eV": {"r²SCAN+rVV10": [-8.37, -1.91], "HSE06+D3(BJ)": [-9.29, -1.64]}, "the_same_at_the_k_points_of_the_adatom's_runs,_which_can_miss_the_edges": {"r²SCAN+rVV10": [-8.36, -1.91], "HSE06+D3(BJ)": [-9.28, -1.64]}}, "free_atom": {"moment_muB": {"r²SCAN+rVV10": 2.0, "rev-vdW-DF2": 2.0, "PBEsol": 2.0, "HSE06+D3(BJ)": 2.0}}, "notes_on_the_results": {"doubts": ["The search's lowest site opens no bond of the surface's caps. A separate start, with the atom inside one of the surface's bonds to H, ended with one O–H bond open, 2.73 eV lower in r²SCAN+rVV10. So any barriers are those of a metastable adatom, and the barrier to that reaction wasn't calculated.", "r²SCAN+rVV10 converged on a lower saddle than the one given, which the search's last paths don't include, so it may have missed a lower route.", "r²SCAN+rVV10 converged on a lower minimum than the one given, which the search's last paths don't include, so it may have missed a lower site.", "The search met a structure in which the atom has gone beneath the surface, or displaced or reacted with its atoms, and which is 5.05 eV lower in r²SCAN+rVV10. So any barriers are those of a metastable adatom, and the barrier to that structure, which wasn't calculated, may be lower.", "In r²SCAN+rVV10 a path between sites that is lower than the hop leads down into a rearranged structure, on the corrected potential. It wasn't counted as a hop, so the atom may well sink or react before it hops, and no rates are given."]}, "run_times": ["r²SCAN+rVV10 relaxation of a clean slab (147 atoms): 150 s on 16 vCPUs (AMD EPYC).", "search for sites and paths on the learned potential PET-MAD-S v1.6.0 (148 atoms): 1,390 s on 16 vCPUs (AMD EPYC).", "r²SCAN+rVV10 single points that steer the search in the DFT code, 36 runs (148 atoms): 104 to 1,227 s each on 16 vCPUs (AMD EPYC, AMD EPYC 9755, Intel Xeon, Intel Xeon 6975P-C, Intel Xeon Platinum 8488C).", "search for sites and paths on the learned potential PET-OMat-S v1.0.0, corrected to the DFT points so far, 19 runs (148 atoms): 369 to 22,502 s each on 16 vCPUs (AMD EPYC, Intel Xeon).", "r²SCAN+rVV10 points that settle a minimum, and its search for lower states, in the DFT code, 4 runs (148 atoms): 1,257 to 2,848 s each on 16 vCPUs (AMD EPYC, Intel Xeon, Intel Xeon 6975P-C).", "r²SCAN+rVV10 points that settle a saddle, and its search for lower states, in the DFT code, 17 runs (148 atoms): 437 to 2,986 s each on 16 vCPUs (AMD EPYC, AMD EPYC 9755, Intel Xeon, Intel Xeon 6975P-C).", "search for sites between the caps, on the learned potential PET-MAD-S v1.6.0 (148 atoms): 334 s on 16 vCPUs (AMD EPYC).", "search for sites between the caps, on the learned potential PET-OMat-S v1.0.0 (148 atoms): 271 s on 16 vCPUs (AMD EPYC).", "r²SCAN+rVV10 single points that steer the search in the DFT code, 20 runs (148 atoms): 13 to 37 s each on one H100.", "r²SCAN+rVV10 points that settle a minimum, and its search for lower states, in the DFT code, 8 runs (148 atoms): 43 to 139 s each on one H100.", "r²SCAN+rVV10 points that settle a saddle, and its search for lower states, in the DFT code, 13 runs (148 atoms): 32 to 218 s each on one H100.", "r²SCAN+rVV10 single point of a clean slab, with the search for lower states, in the DFT code (147 atoms): 100 s on 16 vCPUs (AMD EPYC).", "r²SCAN+rVV10 states of a free atom in the DFT code (1 atoms): 167 s on 8 vCPUs (AMD EPYC).", "r²SCAN+rVV10 single point of a clean slab, for its band edges, in the DFT code (147 atoms): 8 s on one H200.", "rev-vdW-DF2 relaxation of a clean slab, 2 runs (147 atoms): 79 to 175 s each on 16 vCPUs (AMD EPYC).", "rev-vdW-DF2 points that settle a minimum, and its search for lower states, in the DFT code (148 atoms): 31 s on one H100.", "PBEsol relaxation of a clean slab, 2 runs (147 atoms): 68 to 172 s each on 16 vCPUs (AMD EPYC).", "PBEsol points that settle a minimum, and its search for lower states, in the DFT code (148 atoms): 33 s on one H100.", "r²SCAN+rVV10 single points for the adatom's vibrations in the DFT code, 2 runs (148 atoms): 565 to 657 s each on 16 vCPUs (AMD EPYC 9755).", "rev-vdW-DF2 single point of a clean slab, with the search for lower states, in the DFT code (147 atoms): 112 s on 16 vCPUs (AMD EPYC).", "rev-vdW-DF2 states of a free atom in the DFT code (1 atoms): 146 s on 8 vCPUs (AMD EPYC).", "rev-vdW-DF2 points that settle a minimum, and its search for lower states, in the DFT code, 2 runs (148 atoms): 417 to 570 s each on 16 vCPUs (AMD EPYC, Intel Xeon).", "rev-vdW-DF2 points that settle a saddle, and its search for lower states, in the DFT code, 2 runs (148 atoms): 447 to 703 s each on 16 vCPUs (AMD EPYC, Intel Xeon).", "PBEsol single point of a clean slab, with the search for lower states, in the DFT code (147 atoms): 172 s on 16 vCPUs (AMD EPYC).", "PBEsol states of a free atom in the DFT code (1 atoms): 57 s on 8 vCPUs (AMD EPYC).", "PBEsol points that settle a minimum, and its search for lower states, in the DFT code, 2 runs (148 atoms): 375 to 1,062 s each on 16 vCPUs (AMD EPYC, Intel Xeon).", "PBEsol points that settle a saddle, and its search for lower states, in the DFT code, 2 runs (148 atoms): 466 to 629 s each on 16 vCPUs (AMD EPYC).", "HSE06+D3(BJ) single point of a clean slab, with the search for lower states, in the DFT code (147 atoms): 44 s on one H100.", "HSE06+D3(BJ) states of a free atom in the DFT code (1 atoms): 137 s on 8 vCPUs (AMD EPYC).", "HSE06+D3(BJ) single point of a clean slab, for its band edges, in the DFT code (147 atoms): 13 s on one H100.", "HSE06+D3(BJ) single points, with the search for lower states, in the DFT code (148 atoms): 109 s on one H100."]}